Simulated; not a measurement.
{"film": "Mo", "face": "Mo(110)", "precursor": "Mo(CH2CHCHCH2)3", "co_reactants": ["NH3", "H2"], "about": "A calculated cycle of thermal atomic layer deposition (ALD), in growth on one face of the film itself, so it says nothing of nucleation on another material. Its values are calculated, and use a measurement only where they say so. The precursor and the process may never have been tried, and volatility wasn't calculated. * marks an adsorbed species, (g) a gas and (s) a solid. Formulas show which atoms are joined, and no multiple bonds.", "caveat": "In rev-vdW-DF2's tests of this slab with Cl, CO and an adatom, a finer k-mesh than the energies' moved an energy of adsorption by up to 0.03 eV (1.5%), a wider cell (where the site was the same) by 0.02 eV (0.8%), and more held layers by 0.02 eV (0.9%), where the percentages are of those energies' mean size.", "series": ["Thermal ALD on Mo(110) with NH3 and then H2, in which the metal's precursor changes", "Thermal ALD on Mo(110) from Mo(CH2CHCHCH2)3, in which the co-reactant changes", "Thermal ALD from Mo(CH2CHCHCH2)3 and NH3 and then H2, in which the film or its face changes"], "conditions": "Mo(CH2CHCHCH2)3 at 10 Pa for 2 s, then NH3 at 100 Pa for 10 s, then H2 at 100 Pa for 10 s, each followed by 5 s in vacuum.", "method": {"slab": "The slab was cut from the crystal at rev-vdW-DF2's lattice (a = 3.149 Å), and is 6.7 Å thick, with its lowest 50% of atoms held.", "dft": "Plane-wave PAW DFT in our DFT code. Each adsorbed fragment and each step was calculated alone on a slab about 11 to 14 Å wide. Learned potentials proposed poses and paths, and rev-vdW-DF2 gave the structures and the adsorbates' harmonic vibrations. r²SCAN+rVV10, optB88-vdW and RPBE are single points on those. optB88-vdW is close kin to rev-vdW-DF2, so their agreement shows little. RPBE has no dispersion, and can leave a molecule unbound on those structures, which acts as a false barrier to its landing, so its kinetics means little for bulky precursors.", "network": "The steps were listed by rule: the loss of each ligand, the scissions of small fragments, chosen transfers of H and of ligands, and the ways to volatile products. A step outside that list may be faster. A metal complex or silane that any of our cycles doses is taken only in the pose in which it lands, even where a step makes it on the face. Some have a form that is lower by 0.2 to about 2 eV, so such a step can be far too slow. A larger ligand breaks down only by the one or two routes that a rough search with the learned potential PET-MAD found easiest, and takes H in one order. That choice matters: for one Ru precursor, adding other cycles' carbon fragments cut the growth 7 to 600 times, and the precursor's own deposition thousands of times.", "rates": "Harmonic transition-state theory, on the adsorbates' own modes less a saddle's lowest, with those under 50 cm⁻¹ raised to that, and ideal gases with their full entropy. There's no tunnelling, and equivalent paths count once. Diffusion and a molecule's landing in its adsorbed state are assumed to have no barrier. An atom joins or leaves a solid, with no barrier, as a bare adatom. On a flat face a lone one usually lies well above the solid, so the last ligand may leave more easily at a real step or island. A metal atom can also do so with one of the face's O, as at a kink, and in a further run with one halogen. Either can give etching, which may or may not be real. Where DFT's layers of a compound film's own elements, or of Al or Zn, gather into islands, atoms also pass straight between those and the solids, which can speed etching as well as growth, though a step's values are a lone adatom's. Other atoms first have to leave theirs.", "simulation": "Our own mean-field rate equations, with 15 sites a nm² and nothing fitted to measurements, ran from the clean face for up to 100 cycles. Residues can go on building up for thousands, so even a growth that isn't marked as still changing may later fall, or stop. By-products never return, one with a metal, Si or B but no C or H leaves no faster than its vapour pressure in that functional allows (where it isn't also a reactant, and the calculated solids and 100 Pa of O2 can make it up; RPBE's is often many powers of ten above the others', and can give false etching), and the face keeps its structure. In a cycle, residues stay on top and block the face, and a solid that their chemical potentials favour is only noted. The precursor was also run by itself, on the steps that all its cycles on this face share, and once more with its metal's carbides, nitrides, oxides and phosphides free to grow and one atomic layer of the film within reach. Any carbon of its own can also become graphite, with no barrier, in a third such run, and in no other. In those three its own O, and its N except on a nitride, are crowded as its other fragments are. No other solid has a surface of its own, so the model can miss the growth of an oxide that ends a real window. The cycles ended sooner only where they repeated exactly, or were very slow to integrate. Any others are marked as still changing if their deposit varied by over 5% plus 0.005 atoms a nm² in the last 30, unless they swing. A swing's mean can depend on the time steps. Bare foreign adatoms that are under 1e-20 a site name no solid, unless the face also holds islands of them, or bare carbon chains.", "crowding": "A fragment's binding weakens as in DFT's layers of it, or of one with the same two or more atoms other than H, and steeply beyond the densest, which a small cell can make too sharp for a large ligand. Any other, and NH3, is raised by the layer's spreading pressure times its van der Waals footprint, and if it's volatile by at most its binding. Any attraction in DFT's layers is left out, unless single atoms gather into islands. A gas with a calculated vapour pressure counts as volatile above 1e-4 Pa, a sharp switch that can itself start or stop the growth. Only this cycle's own layers lend their curves, so another cycle on this face may crowd the same fragment differently. A molecule that may lie on top of the layer takes almost no room, so one that evaporates slowly can pile up past a layer. A metal complex's saddle is raised as its reactants are, and any other by the mean of its two sides. There are no hydrogen bonds between unlike species, so NH3 and H2O are hindered too much. In 5678 of our rev-vdW-DF2 calculations of a fragment or a saddle in a layer of another, made after this rule was chosen, the mean rise was 0.52 eV, and 0.80 eV by this rule, whose mean error was 0.50 eV (77% of the rises' mean size). 40% of those layers were of O, CO, Cl or F, and 75% on pure metals. A full layer can jam, since a step's products need their whole size in it, which can give a false lack of growth. Growth can be very sensitive to those sizes: making one residue 7% smaller cut one cycle's a hundredfold, and giving fragments that differ only in H their own sizes, in place of one, moved some onsets by over 200 K, in several functionals alike. The model also assumes that H crowds only H, that bare metal atoms crowd only each other, that a co-reactant's own O, N, halogen, Si, B, Al or Zn species crowd only each other (but for O beside a halide or oxide precursor), and that all the rest crowd each other. In DFT's layers those groups do crowd each other. The assumption stands in for a real layer's defects and for reactions on top of it, so the groups' amounts can add up to more than a real face holds. One further run has a single group. Where a layer was calculated in two cells, and its lone fragment binds more strongly in the wider one than in the narrower, that gain is left out, as is any smaller repulsion."}, "checks_against_measurements": ["This model missed our pass mark against published processes (70% of each outcome right, and temperatures within 50 K, better than guessing their median and 75% in order). So did an earlier version, whose cases guided its changes. It ran at its own doses, on flat faces, and is fitted to no case, but wasn't built blind to any. Growth counted, self-limited or not, at any temperature that the paper tried, unless one foreign solid stayed favoured. The figures are rev-vdW-DF2's. Its new cases are too few for a pass. Of 6 processes that grew the metal, it grew it in 3, but all of those are just old cases with one more dose. In 6 that grew an oxide or a nitride, it grew no metal, but nothing else either. For 7 precursors, its temperatures of decomposition were a mean 219 K from the published ones (42% of the absolute temperature; +162 K with its sign), or 120 K (23%; +40 K) if their carbon can become graphite, against 85 K for guessing their median. Many of the published ones are only upper bounds, and one is disputed. On the old cases, which are no test of the changes, it grew the metal in 19 of the 24 that did (RPBE in 4, and rev-vdW-DF2 in 2 if every adsorbate crowds every other), and wrongly in 3 of the 11 that didn't. It was off by 78 K (16%; +58 K) in 18 lowest reported temperatures of growth, against 47 K for guessing, and by 267 K (50%; +255 K) in 8 of decomposition, or 126 K (24%; +37 K) with graphite, against 86 K. Temperatures outside 50 to 650 °C count as those ends, and without graphite 9 of the 15 precursors didn't decompose below 650 °C. Most of the processes that grew the metal burn the ligands of Ru, Rh or Ir, and none confirms the model's growth from a chloride, or of a silicide or an aluminide.", "Against the tabulated enthalpies of 26 whole reactions of 12 precursors (halides, carbonyls and RuO₄), for each molecule of precursor, the mean absolute error was 1.57 eV (47% of the mean size) in rev-vdW-DF2, 1.59 (47%) in r²SCAN+rVV10, 1.94 (57%) in optB88-vdW and 1.76 (52%) in RPBE. Every one was too far uphill in every method, so the methods' spread doesn't show this error. VASP repeated three of them in all but RPBE, and was a further 0.05 to 0.36 eV uphill (2% to 13% of the error). In rev-vdW-DF2, 93 differences between them of over 0.3 eV (5.1 on average) were 15% off, and 95% had the right sign. So rev-vdW-DF2 missed our pass mark (0.5 eV and 15%). For 3 that burn two precursors' ligands, the mean absolute error was 5.53 eV (8.9% of the mean size) in rev-vdW-DF2, 4.46 (7.1%) in r²SCAN+rVV10, 5.67 (9.1%) in optB88-vdW and 4.88 (7.8%) in RPBE. So rev-vdW-DF2 missed our pass mark (the same).", "Against 15 barriers of small molecules on Ru, Rh, Ir and NiAl, derived from measurements (three are those of functionals that match molecular beams, one of them RPBE), the mean absolute error was 0.41 eV (46% of the mean size) in rev-vdW-DF2, 0.50 (55%) in r²SCAN+rVV10, 0.35 (39%) in optB88-vdW and 0.16 (18%) in RPBE. On average rev-vdW-DF2 put the 7 from the gas 0.56 eV (77%) too low, the 5 splittings on the surface 0.29 eV (31%) too low and the 3 recombinations 0.28 eV (22%) too high. In rev-vdW-DF2, 29 differences between them of over 0.2 eV (0.87 on average) were 58% off, and 86% had the right sign. So rev-vdW-DF2 missed our pass mark (0.2 eV and 25%, with differences under 50% off and 85% right in sign). RPBE met it. Trends between faces are barely tested. No measured case had a halogen, a precursor or a large ligand, or was on Mo or a silicide.", "Against 9 binding energies of H, O and small molecules on Ru, Rh and Ir, derived from measurements, the mean absolute error was 0.33 eV (29% of the mean size) in rev-vdW-DF2, 0.49 (43%) in r²SCAN+rVV10, 0.33 (29%) in optB88-vdW and 0.29 (25%) in RPBE. In rev-vdW-DF2, all of them were too strong. RPBE's error is mostly that of NH₃ and two alkanes, which it binds too weakly or not at all. In rev-vdW-DF2, 7 differences between them of over 0.2 eV (0.61 on average) were 25% off, and 100% had the right sign. So rev-vdW-DF2 missed our pass mark (0.2 eV and 25%, with differences under 50% off and 85% right in sign). Trends between faces are barely tested. No measured case had a halogen, a precursor or a large ligand, or was on Mo or a compound."], "this_network": {"fragments": 44, "steps": {"with a saddle": 62, "with an estimated top": 2}, "layers": 12}, "how_steps_are_given": "Each functional's list is the reaction energy and the barrier (electronic, in eV), and log10 of the rate constant per second at 200, 300 and 400 °C. All are for the bare face, and count from reactants that lie apart, so crowding changes them. A rate is the constant times each reactant's coverage, and a landing's is for one site at its dose's pressure. The bonds and the prefactor are rev-vdW-DF2's, and the prefactor goes with the electronic barrier at 300 °C. The lists of fastest steps rank only scissions, chosen transfers and desorption, and not additions or most other reverse steps, which may be faster.", "cycle": {"simulation": "rev-vdW-DF2's at 625 °C", "outcome": "self-limited growth, with solid MoC favoured", "its last cycle's balance for each Mo atom, to two figures, without traces but with side reactions, which an endless supply of gas can make huge": "Mo(CH2CHCHCH2)3(g) + 2000 NH3(g) → Mo(s) + 0.47 CH2CHCHCH2(g) + 0.057 C2H4(g) + 0.19 C2H2(g) + 9.6 HCN(g) + 3000 H2(g) + 1000 N2(g)", "route": "One closed route along that cycle's net flows, for one unit of Mo. Others run beside it, so its net reaction needn't be the balance. On balance this route takes up no H2.", "net": {"reaction": "Mo(CH2CHCHCH2)3(g) + 12 NH3(g) → Mo(s) + 12 HCN(g) + 21 H2(g)", "electronic energy, and free energy at 200, 300 and 400 °C with each gas at 1 bar, in eV": {"rev-vdW-DF2": [24.61, 6.98, 4.29, 1.56], "r²SCAN+rVV10": [27.55, 9.93, 7.24, 4.5], "optB88-vdW": [23.38, 5.76, 3.07, 0.33], "RPBE": [22.52, 4.9, 2.21, -0.53]}, "agreement": "The functionals agree on the sign at 300 °C, where they differ by up to 5.03 eV, or 120% of its mean size.", "by_other_methods": {"about": "Enthalpy at 298 K, partly from measurement. The gases and the solid's free atoms are in each method, in Gaussians, with rev-vdW-DF2's vibrations. The atoms condense by their elements' measured enthalpies of sublimation (CRC Handbook, 2000), and a compound forms from its elements in rev-vdW-DF2. It has no spin–orbit coupling, whose lowering of a heavy atom would put deposition further downhill. No rate or simulation uses it. Against the tabulated enthalpies of 12 reductions of gaseous halides and oxides by H₂, the mean absolute error was 0.46 eV (20% of the mean size) in ωB97M-V, 0.55 (23%) in ωB97M(2) and 0.35 (15%) in CCSD(T). So ωB97M-V missed our pass mark (0.5 eV and 15%). On the 26 reactions by which the slabs' methods were checked, the mean absolute error was 0.72 eV (21% of the mean size) in ωB97M-V, 0.85 (25%) in ωB97M(2) and 0.32 (9.4%) in CCSD(T). On the 3 that burn ligands, the mean absolute error was 1.68 eV (2.7% of the mean size) in ωB97M-V, 1.68 (2.7%) in ωB97M(2) and 0.32 (2.1%) in CCSD(T) (on the 1 that gave a value). No scored case had Rh or Ir.", "enthalpy_at_25_°C_eV": {"CCSD(T)": 18.37, "ωB97M-V": 19.52, "ωB97M(2)": 19.28}}}, "doses": [{"dose": "Mo(CH2CHCHCH2)3", "sum": "Mo(CH2CHCHCH2)3(g) → Mo(s) + 9 H2(g) + 6 C2*", "steps": [{"step": "Mo(CH2CHCHCH2)3(g) → Mo(CH2CHCHCH2)3*", "rev-vdW-DF2": [-6.94, 0.0, 3.7, 3.7, 3.6], "r²SCAN+rVV10": [-7.72, 0.0, 3.7, 3.7, 3.6], "optB88-vdW": [-6.38, 0.0, 3.7, 3.7, 3.6], "RPBE": [-3.65, 0.0, 3.7, 3.7, 3.6]}, {"step": "Mo(CH2CHCHCH2)3* → Mo(CH2CHCHCH2)2(CH2CHCCH2)* + H*", "rev-vdW-DF2": [-0.38, 0.52, 9.1, 9.9, 10.4], "r²SCAN+rVV10": [-0.42, 0.56, 8.7, 9.5, 10.1], "optB88-vdW": [-0.37, 0.55, 8.8, 9.6, 10.2], "RPBE": [-0.36, 0.55, 8.7, 9.6, 10.2], "bonds_at_the_saddle": "C–H 1.65 Å", "log10_prefactor": 14.4}, {"step": "Mo(CH2CHCHCH2)2(CH2CHCCH2)* → Mo(CH2CHCHCH2)2* + CH2CHCCH2*", "rev-vdW-DF2": [-0.36, 0.3, 10.4, 10.9, 11.2], "r²SCAN+rVV10": [-0.39, 0.3, 10.4, 10.9, 11.2], "optB88-vdW": [-0.43, 0.33, 10.1, 10.6, 11.0], "RPBE": [-0.52, 0.31, 10.3, 10.8, 11.1], "bonds_at_the_saddle": "Mo–C 3.28 Å", "log10_prefactor": 13.5}, {"step": "Mo(CH2CHCHCH2)2* → Mo(CH2CHCHCH2)(CH2CHCCH2)* + H*", "rev-vdW-DF2": [-0.32, 0.59, 8.1, 9.0, 9.6], "r²SCAN+rVV10": [-0.41, 0.62, 7.7, 8.7, 9.4], "optB88-vdW": [-0.28, 0.63, 7.7, 8.6, 9.3], "RPBE": [-0.23, 0.64, 7.5, 8.5, 9.2], "bonds_at_the_saddle": "C–H 1.67 Å", "log10_prefactor": 14.1}, {"step": "Mo(CH2CHCHCH2)(CH2CHCCH2)* → Mo(CH2CHCHCH2)* + CH2CHCCH2*", "rev-vdW-DF2": [-0.36, 0.72, 5.9, 7.2, 8.2], "r²SCAN+rVV10": [-0.39, 0.86, 4.4, 6.0, 7.2], "optB88-vdW": [-0.34, 0.63, 6.8, 8.0, 8.9], "RPBE": [-0.48, 0.67, 6.5, 7.7, 8.6], "bonds_at_the_saddle": "Mo–C 2.54 Å", "log10_prefactor": 13.6}, {"step": "Mo(CH2CHCHCH2)* → Mo(CH2CHCCH2)* + H*", "rev-vdW-DF2": [-0.16, 0.9, 5.3, 6.8, 7.8], "r²SCAN+rVV10": [-0.2, 0.96, 4.7, 6.3, 7.4], "optB88-vdW": [-0.14, 0.92, 5.1, 6.7, 7.7], "RPBE": [-0.09, 0.88, 5.5, 7.0, 8.0], "bonds_at_the_saddle": "C–H 1.66 Å", "log10_prefactor": 14.7}, {"step": "Mo(CH2CHCCH2)* → Mo* + CH2CHCCH2*", "rev-vdW-DF2": [-0.35, 0.26, 9.5, 10.0, 10.3], "r²SCAN+rVV10": [-0.37, 0.26, 9.5, 10.0, 10.3], "optB88-vdW": [-0.37, 0.22, 9.9, 10.3, 10.6], "RPBE": [-0.44, 0.19, 10.3, 10.6, 10.9], "bonds_at_the_saddle": "Mo–C 3.82 Å", "log10_prefactor": 12.3}, {"step": "CH2CHCCH2* → CH2CHCCH* + H*", "times": "3", "rev-vdW-DF2": [-0.73, 0.28, 11.3, 11.6, 11.9], "r²SCAN+rVV10": [-0.81, 0.28, 11.3, 11.6, 11.9], "optB88-vdW": [-0.67, 0.34, 10.6, 11.1, 11.5], "RPBE": [-0.69, 0.31, 11.0, 11.4, 11.7], "bonds_at_the_saddle": "C–H 1.49 Å", "log10_prefactor": 14.1}, {"step": "CH2CHCCH* → CHCHCCH* + H*", "times": "3", "rev-vdW-DF2": [-0.33, 0.51, 9.1, 9.9, 10.4], "r²SCAN+rVV10": [-0.38, 0.54, 8.8, 9.6, 10.2], "optB88-vdW": [-0.33, 0.54, 8.7, 9.5, 10.1], "RPBE": [-0.28, 0.55, 8.7, 9.5, 10.1], "bonds_at_the_saddle": "C–H 1.61 Å", "log10_prefactor": 14.3}, {"step": "CHCHCCH* → C2H2* + CHC*", "times": "3", "rev-vdW-DF2": [-0.95, 0.41, 8.9, 9.6, 10.1], "r²SCAN+rVV10": [-1.09, 0.4, 9.0, 9.7, 10.2], "optB88-vdW": [-0.95, 0.46, 8.4, 9.2, 9.8], "RPBE": [-0.97, 0.46, 8.4, 9.2, 9.8], "bonds_at_the_saddle": "C–C 1.85 Å", "log10_prefactor": 13.2}, {"step": "C2H2* → CHC* + H*", "times": "3", "rev-vdW-DF2": [-0.03, 1.07, 3.5, 5.3, 6.5], "r²SCAN+rVV10": [-0.08, 1.12, 3.0, 4.8, 6.1], "optB88-vdW": [-0.01, 1.1, 3.2, 5.0, 6.3], "RPBE": [0.01, 1.12, 3.0, 4.9, 6.2], "bonds_at_the_saddle": "C–H 1.69 Å", "log10_prefactor": 14.7}, {"step": "CHC* → C2* + H*", "times": "6", "rev-vdW-DF2": [-0.15, 1.0, 3.8, 5.5, 6.6], "r²SCAN+rVV10": [-0.21, 1.02, 3.6, 5.3, 6.5], "optB88-vdW": [-0.14, 1.05, 3.3, 5.1, 6.3], "RPBE": [-0.1, 1.05, 3.3, 5.0, 6.3], "bonds_at_the_saddle": "C–H 1.39 Å", "log10_prefactor": 14.3}, {"step": "2 H* → H2*, with no saddle by assumption", "times": "9", "note": "Many starts of H2* fell apart as they relaxed on the learned potential PET-MAD, so the simulation lets it split and rejoin with no saddle, beside any path that has one. DFT didn't test that.", "reaction_energy_eV": {"rev-vdW-DF2": 1.01, "r²SCAN+rVV10": 1.13, "optB88-vdW": 0.99, "RPBE": 0.95}}, {"step": "H2* → H2(g)", "times": "9", "rev-vdW-DF2": [0.4, 0.4, 10.5, 11.1, 11.6], "r²SCAN+rVV10": [0.49, 0.49, 9.5, 10.3, 10.9], "optB88-vdW": [0.35, 0.35, 11.0, 11.6, 11.9], "RPBE": [0.21, 0.21, 12.6, 12.8, 13.0], "log10_prefactor": 14.7}, {"step": "Mo* → Mo(s)", "reaction_energy_eV": {"rev-vdW-DF2": -1.12, "r²SCAN+rVV10": -1.18, "optB88-vdW": -1.03, "RPBE": -0.99}}]}, {"dose": "NH3", "sum": "12 NH3(g) + 6 C2* → 12 HCN(g) + 12 H2(g)", "steps": [{"step": "NH3(g) → NH3*", "times": "12", "rev-vdW-DF2": [-1.12, 0.0, 5.3, 5.2, 5.2], "r²SCAN+rVV10": [-1.21, 0.0, 5.3, 5.2, 5.2], "optB88-vdW": [-1.12, 0.0, 5.3, 5.2, 5.2], "RPBE": [-0.67, 0.0, 5.3, 5.2, 5.2]}, {"step": "C2* → 2 C*", "times": "6", "rev-vdW-DF2": [0.13, 1.78, -5.2, -2.0, 0.3], "r²SCAN+rVV10": [0.1, 1.82, -5.6, -2.3, 0.1], "optB88-vdW": [0.21, 1.78, -5.1, -1.9, 0.4], "RPBE": [0.35, 1.74, -4.7, -1.5, 0.7], "bonds_at_the_saddle": "C–C 2.06 Å", "log10_prefactor": 13.7}, {"step": "NH3* → NH2* + H*", "times": "12", "rev-vdW-DF2": [-0.83, 0.76, 5.8, 6.9, 7.7], "r²SCAN+rVV10": [-0.9, 0.78, 5.7, 6.8, 7.6], "optB88-vdW": [-0.82, 0.82, 5.2, 6.4, 7.3], "RPBE": [-0.65, 0.92, 4.1, 5.5, 6.5], "bonds_at_the_saddle": "N–H 1.33 Å", "log10_prefactor": 13.6}, {"step": "NH2* → NH* + H*", "times": "12", "rev-vdW-DF2": [-0.92, 0.52, 9.3, 10.0, 10.5], "r²SCAN+rVV10": [-1.03, 0.5, 9.5, 10.1, 10.6], "optB88-vdW": [-0.89, 0.59, 8.5, 9.3, 9.9], "RPBE": [-0.81, 0.62, 8.2, 9.1, 9.7], "bonds_at_the_saddle": "N–H 1.27 Å", "log10_prefactor": 14.5}, {"step": "NH* → H* + N*", "times": "12", "rev-vdW-DF2": [-0.2, 1.16, 2.6, 4.5, 5.9], "r²SCAN+rVV10": [-0.25, 1.21, 2.1, 4.1, 5.5], "optB88-vdW": [-0.2, 1.22, 2.0, 4.0, 5.4], "RPBE": [-0.2, 1.19, 2.4, 4.3, 5.7], "bonds_at_the_saddle": "N–H 1.30 Å", "log10_prefactor": 14.8}, {"step": "C* + N* → CN*", "times": "12", "rev-vdW-DF2": [0.51, 1.96, -7.7, -4.1, -1.5], "r²SCAN+rVV10": [0.58, 2.09, -9.1, -5.2, -2.5], "optB88-vdW": [0.52, 1.95, -7.5, -4.0, -1.4], "RPBE": [0.43, 1.84, -6.4, -3.0, -0.6], "bonds_at_the_saddle": "C–N 1.88 Å", "log10_prefactor": 13.2}, {"step": "CN* + H* → HCN*", "times": "12", "rev-vdW-DF2": [0.12, 1.24, 0.5, 2.8, 4.4], "r²SCAN+rVV10": [0.18, 1.32, -0.4, 2.1, 3.8], "optB88-vdW": [0.11, 1.25, 0.4, 2.7, 4.3], "RPBE": [0.08, 1.24, 0.5, 2.8, 4.4], "bonds_at_the_saddle": "C–H 1.65 Å", "log10_prefactor": 13.7}, {"step": "HCN* → HCN(g)", "times": "12", "rev-vdW-DF2": [3.36, 3.36, -18.3, -12.1, -7.8], "r²SCAN+rVV10": [3.65, 3.65, -21.4, -14.7, -10.0], "optB88-vdW": [3.23, 3.23, -16.9, -11.0, -6.8], "RPBE": [2.58, 2.58, -9.9, -5.2, -1.9], "log10_prefactor": 17.4}, {"step": "2 H* → H2*, with no saddle by assumption", "times": "12", "values": "as above"}, {"step": "H2* → H2(g)", "times": "12", "values": "as above"}]}]}, "competing_reactions": {"fastest_steps_of_each_reactant_and_ligand": {"Mo(CH2CHCHCH2)3*": [{"step": "Mo(CH2CHCHCH2)3* → Mo(CH2CHCHCH2)2(CH2CHCCH2)* + H*", "values": "as above"}, {"step": "Mo(CH2CHCHCH2)3* → Mo(CH2CHCHCH2)2* + CH2CHCHCH2*", "rev-vdW-DF2": [-0.17, 0.88, 4.5, 6.1, 7.3], "r²SCAN+rVV10": [-0.2, 0.94, 3.8, 5.6, 6.8], "optB88-vdW": [-0.26, 0.84, 4.9, 6.5, 7.6], "RPBE": [-0.35, 0.78, 5.6, 7.0, 8.0], "bonds_at_the_saddle": "Mo–C 3.18 Å", "log10_prefactor": 13.9}, {"step": "Mo(CH2CHCHCH2)3* → Mo(CH2CHCHCH2)3(g)", "rev-vdW-DF2": [6.94, 6.94, -58.4, -44.8, -35.3], "r²SCAN+rVV10": [7.72, 7.72, -66.8, -51.7, -41.1], "optB88-vdW": [6.38, 6.38, -52.4, -39.8, -31.0], "RPBE": [3.65, 3.65, -23.3, -15.8, -10.6], "log10_prefactor": 16.2}], "NH3*": [{"step": "NH3* + N* → NH2* + NH*", "rev-vdW-DF2": [-0.63, 0.58, 7.3, 8.1, 8.7], "r²SCAN+rVV10": [-0.65, 0.62, 7.0, 7.8, 8.4], "optB88-vdW": [-0.62, 0.6, 7.1, 7.9, 8.5], "RPBE": [-0.45, 0.7, 6.1, 7.1, 7.8], "bonds_at_the_saddle": "N–H 1.22 Å, N–H 1.45 Å", "log10_prefactor": 13.2}, {"step": "NH3* → NH2* + H*", "values": "as above"}, {"step": "NH3* → NH3(g)", "rev-vdW-DF2": [1.12, 1.12, 4.3, 6.2, 7.5], "r²SCAN+rVV10": [1.21, 1.21, 3.3, 5.4, 6.8], "optB88-vdW": [1.12, 1.12, 4.3, 6.2, 7.4], "RPBE": [0.67, 0.67, 9.1, 10.2, 10.8], "log10_prefactor": 16.0}], "H2*": [{"step": "H2* → 2 H*", "rev-vdW-DF2": [-1.01, 0.07, 12.9, 12.9, 13.0], "r²SCAN+rVV10": [-1.13, 0.05, 13.0, 13.1, 13.1], "optB88-vdW": [-0.99, 0.09, 12.7, 12.8, 12.8], "RPBE": [-0.95, 0.07, 12.9, 12.9, 12.9], "bonds_at_the_saddle": "H–H 1.02 Å", "log10_prefactor": 13.5}, {"step": "H2* → H2(g)", "values": "as above"}], "CH2CHCHCH2*": [{"step": "CH2CHCHCH2* → CH2CHCCH2* + H*", "rev-vdW-DF2": [-0.56, 0.35, 10.6, 11.1, 11.4], "r²SCAN+rVV10": [-0.62, 0.37, 10.4, 10.9, 11.3], "optB88-vdW": [-0.55, 0.38, 10.3, 10.8, 11.2], "RPBE": [-0.54, 0.38, 10.3, 10.8, 11.2], "bonds_at_the_saddle": "C–H 1.64 Å", "log10_prefactor": 14.2}, {"step": "CH2CHCHCH2* → CH2CHCHCH2(g)", "rev-vdW-DF2": [2.9, 2.9, -13.1, -7.6, -3.7], "r²SCAN+rVV10": [3.27, 3.27, -17.0, -10.8, -6.5], "optB88-vdW": [2.67, 2.67, -10.7, -5.6, -2.0], "RPBE": [1.49, 1.49, 1.9, 4.8, 6.8], "log10_prefactor": 17.9}]}, "the_precursor_alone": {"about": "One dose and purge of the precursor on the clean face at 400 °C, in rev-vdW-DF2's simulation.", "gases_given_off_less_taken_up_per_nm2": {"H2(g)": 11, "Mo(CH2CHCHCH2)3(g)": -1.2, "CH2CHCHCH2(g)": 0.034}, "left_on_each_nm2": {"C2*": 6.7, "C*": 0.86}, "one_of_its_routes": "Mo(CH2CHCHCH2)3(g) → Mo(s) + 9 H2(g) + 6 C2*", "steps": [{"step": "Mo(CH2CHCHCH2)3(g) → Mo(CH2CHCHCH2)3*", "values": "as above"}, {"step": "Mo(CH2CHCHCH2)3* → Mo(CH2CHCHCH2)2(CH2CHCCH2)* + H*", "values": "as above"}, {"step": "Mo(CH2CHCHCH2)2(CH2CHCCH2)* → Mo(CH2CHCHCH2)2* + CH2CHCCH2*", "values": "as above"}, {"step": "Mo(CH2CHCHCH2)2* → Mo(CH2CHCHCH2)(CH2CHCCH2)* + H*", "values": "as above"}, {"step": "Mo(CH2CHCHCH2)(CH2CHCCH2)* → Mo(CH2CHCHCH2)* + CH2CHCCH2*", "values": "as above"}, {"step": "Mo(CH2CHCHCH2)* → Mo* + CH2CHCHCH2*", "rev-vdW-DF2": [0.05, 0.66, 5.9, 7.2, 8.2], "r²SCAN+rVV10": [0.04, 0.72, 5.4, 6.8, 7.8], "optB88-vdW": [0.04, 0.56, 7.0, 8.1, 8.9], "RPBE": [0.0, 0.56, 7.0, 8.2, 9.0], "bonds_at_the_saddle": "Mo–C 2.94 Å", "log10_prefactor": 13.1}, {"step": "CH2CHCHCH2* → CH2CHCCH2* + H*", "values": "as above"}, {"step": "CH2CHCCH2* → CH2CHCCH* + H*", "times": "3", "values": "as above"}, {"step": "CH2CHCCH* → CHCHCCH* + H*", "times": "3", "values": "as above"}, {"step": "CHCHCCH* → C2H2* + CHC*", "times": "3", "values": "as above"}, {"step": "C2H2* → CHC* + H*", "times": "3", "values": "as above"}, {"step": "CHC* → C2* + H*", "times": "6", "values": "as above"}, {"step": "2 H* → H2*, with no saddle by assumption", "times": "9", "values": "as above"}, {"step": "H2* → H2(g)", "times": "9", "values": "as above"}, {"step": "Mo* → Mo(s)", "values": "as above"}]}, "by_thermodynamics": {"about": "Each reactant's most favourable overall reaction by itself or with the film, whatever its rate, among the calculated solids and this network's gases, by rev-vdW-DF2's free energy at 300 °C.", "Mo(CH2CHCHCH2)3": {"reaction": "23 Mo(s) + Mo(CH2CHCHCH2)3(g) → 12 Mo2C(s) + 9 H2(g)", "electronic energy, and free energy at 200, 300 and 400 °C with each gas at 1 bar, in eV": {"rev-vdW-DF2": [-8.27, -14.92, -15.85, -16.83], "r²SCAN+rVV10": [-6.87, -13.52, -14.46, -15.43], "optB88-vdW": [-7.61, -14.26, -15.19, -16.16], "RPBE": [-5.24, -11.89, -12.82, -13.8]}, "agreement": "The functionals agree on the sign at 300 °C, where they differ by up to 3.03 eV, or 21% of its mean size."}, "NH3": {"reaction": "2 Mo(s) + NH3(g) → Mo2N(s) + 3/2 H2(g)", "electronic energy, and free energy at 200, 300 and 400 °C with each gas at 1 bar, in eV": {"rev-vdW-DF2": [-0.29, -0.78, -0.82, -0.86], "r²SCAN+rVV10": [-0.12, -0.61, -0.64, -0.69], "optB88-vdW": [-0.35, -0.84, -0.88, -0.92], "RPBE": [0.37, -0.12, -0.16, -0.2]}, "agreement": "The functionals agree on the sign at 300 °C, where they differ by up to 0.72 eV, or 115% of its mean size."}, "H2": "none"}, "decomposition_in_the_gas": {"method": "Single points in Gaussian bases in our DFT code, on PBE0-D3(BJ) structures, for the single steps that a search with the learned potential OrbMol-v2 found likeliest. Saddles have transition-state theory's rates, and bonds that break without one a ceiling, from rejoining at every collision. The rates are for 10 Pa of the vapour in 100 Pa of N2, and are forward ones alone, so less is lost where the products rejoin. Surfaces, chains and routes of several steps aren't counted, and can be far faster. Against 5 measured rates of silanes' and aluminium alkyls' eliminations at high pressure, the rates were off by a mean factor of 18.1 in ωB97M-V, 19.8 in PBE0-D3(BJ) and 86.0 in r²SCAN-D4. As free-energy barriers, in ωB97M-V, 8 differences between them of over 0.2 eV (0.68 on average) were 29% off, and 100% had the right sign. So ωB97M-V missed our pass mark (tenfold, with differences under 50% off and 85% right in sign). No transition metal's rate was checked, nor the slowing at low pressure. These rates aren't in the simulation.", "Mo(CH2CHCHCH2)3": {"fastest_at_400_°C": "Mo(CH2CHCHCH2)3 → Mo(CH2CHCHCH2)2 + CH2CHCHCH2", "doubts": ["Some of these results are doubtful; see the notes after them."], "log10 of a ceiling on the calculated channels' forward rate per second at 200, 300 and 400 °C": {"ωB97M-V": [4.3, 6.0, 6.5], "PBE0-D3(BJ)": [4.0, 5.9, 6.5], "r²SCAN-D4": [4.0, 5.9, 6.5], "ωB97M(2)": [-1.0, 2.9, 5.4], "CCSD(T)": [1.0, 4.5, 6.1]}, "notes_on_the_results": {"doubts": ["The fastest channel, Mo(CH2CHCHCH2)3 → Mo(CH2CHCHCH2)2 + CH2CHCHCH2, needs a change of spin, so its real rate may be lower by many powers of ten.", "ωB97M-V's energy of Mo(CH2CHCHCH2)3 → Mo(CH2CHCHCH2)2 + CH2CHCHCH2 is 32 kJ/mol below CCSD(T)'s 198 (both electronic), so the main value is unsure.", "The energy of Mo(CH2CHCHCH2)3 → Mo(CH2CHCHCH2)2 + CH2CHCHCH2 by ωB97M(2) lies 47 kJ/mol outside the other functionals' 165 to 169 (all electronic). Either side may be wrong."]}}, "NH3": {"fastest_at_400_°C": "NH3 → NH2 + H", "log10 of a ceiling on the calculated channels' forward rate per second at 200, 300 and 400 °C": {"ωB97M-V": [-38.2, -29.6, -23.6], "PBE0-D3(BJ)": [-36.8, -28.6, -22.7], "r²SCAN-D4": [-36.3, -28.1, -22.3], "ωB97M(2)": [-38.4, -29.8, -23.8], "CCSD(T)": [-37.9, -29.4, -23.5]}}, "H2": {"fastest_at_400_°C": "H2 → 2 H", "log10 of a ceiling on the calculated channels' forward rate per second at 200, 300 and 400 °C": {"ωB97M-V": [-39.8, -31.6, -25.8], "PBE0-D3(BJ)": [-38.0, -30.1, -24.5], "r²SCAN-D4": [-39.4, -31.3, -25.6], "ωB97M(2)": [-39.8, -31.6, -25.8], "CCSD(T)": [-40.2, -31.9, -26.1]}}}}, "simulated_growth": {"about": "Simulated every 25 °C. Growth is the metal's atoms a nm² in the last cycle, and counts from 0.15. It's unlimited, as in chemical vapour deposition, if it's over 30 or if a dose of the precursor by itself still deposits over a quarter as much after 200 to 1,900 s of it, on the shared steps, which lack any traps or routes that this cycle's add. That deposit may then still be changing, by tenfold or more. What one reactant deposits otherwise is named at about that share, and etching is a net loss of the metal. Such rates assume an endless supply of gas. Self-limited growth needn't be saturated, since the cycle may clear the residues that stop a reactant by itself. A window is where growth is self-limited, the metal's share of the deposit is within 9 at.% of the film's, the precursor doesn't go on depositing with its residues, and no foreign solid is named. One is named only if it's favoured at the end of every dose (in unlimited growth, of the precursor's), among the elements and the incomplete set of compounds, nearly all binary, that were calculated. The face also has to hold over one atom a nm² of each of its foreign elements, even if only in whole ligands, so a solid may be favoured within a window too. Of several, the one that gains most for each of its atoms is named, though another may be more stable. Wherever growth passed those tests as self-limited, up to five cycles were also run with the precursor's dose 100 times as long, and likewise with that of any co-reactant with Al or Zn. The precursor's part of a deposit is its metal, and that co-reactant's is all the rest. Unless that part was then under 4.5 atoms a nm², or under 7.5 times the usual growth, whole runs followed with the dose 10 and 100 times as long, and one that swings gives its mean. A rise from one length to the next is steep if each usual dose's length adds over 0.15 atoms a nm², and over a quarter of the usual growth. Growth doesn't count as self-limited where that part passes 45 atoms a nm² (80 for the precursor on a metal, with a co-reactant of Si or B, or with one of Al or Zn where the precursor alone deposits under 0.15) with or after a steep rise, even if it then levels off. Where the hundredfold dose gave under 45, but over 13.5 and over 22.5 times the usual growth, a dose 1,000 times as long was run too, which counts only if its own rise is steep. All those runs start from the clean face, which a longer dose can poison sooner, so a rise can be missed. The amounts are given up to 400 °C, and not for the further runs. All four functionals put every checked deposition from a halide, a carbonyl or RuO4 too far uphill, by about half of its enthalpy's mean size, so a lack of growth, or etching, may be false even where they agree.", "doubt": "As the precursor lands, a ligand already lets go of much of its hold on the metal, so its binding includes that, and its first barriers aren't those of the whole molecule. Whether a search finds such a form is partly chance, and can make similar precursors' binding differ by over 2 eV. The precursor's carbon has no sink in the model's main runs, so any that stays shuts the face, and limits the growth by assumption. A lack of deposition by the precursor alone, or a window's upper end, is therefore no sign that it's stable. In the other limit, if its carbon can also become graphite with no barrier, which may be too easy, the precursor alone first goes on depositing at 125 °C in rev-vdW-DF2. Only bare C atoms and chains become graphite, so any other fragments can jam the face, and delay that by over 100 K.", "rev-vdW-DF2": {"outcomes": {"50 to 600 °C": "no growth of Mo, with solid MoC favoured", "625 to 650 °C": "self-limited growth, with solid MoC favoured"}, "°C": [100, 150, 200, 250, 300, 350, 400], "Mo in a cycle": [0, 0, 0, 0, 0.023, 0.081, 0.1], "Mo from the precursor alone, with no sink for its carbon": [0.028, 0, 0, 0, 0, 0, 0], "Mo from the precursor alone, if its residues can form solids, and its carbon graphite, with no barrier": [0.13, 3.5, 5.6, 1800, 140000, 130000, 130000], "C left in broken ligands by its first dose": [9.1, 14, 14, 14, 14, 14, 14], "at_400_°C_where_the_cycles_give_no_growth": {"left_on_each_nm2": {"N*": 8.1, "C2*": 5.9, "C*": 1.5}, "most_limiting_step": "NH3* + N* → NH2* + NH*, in the dose and purge of NH3. Its barrier on the bare face is 0.58 eV. Made ten times faster both ways, it raises the growth a few cycles later from 0.1 to 0.33, the most of 22 tried that pile up no residue. Over the last 20 of 200 more cycles the mean growth is 0.33 with that haste, and 0.1 without."}}, "r²SCAN+rVV10": {"outcomes": {"50 to 650 °C": "no growth of Mo, with solid MoC favoured"}, "°C": [100, 150, 200, 250, 300, 350, 400], "Mo in a cycle": [0, 0, 0, 0, 0, 0.006, 0.091], "Mo from the precursor alone, with no sink for its carbon": [0, 0, 0, 0, 0, 0, 0], "Mo from the precursor alone, if its residues can form solids, and its carbon graphite, with no barrier": [0, 3.4, 3.5, 8.1, 1800, 130000, 130000], "C left in broken ligands by its first dose": [8.7, 11, 14, 14, 14, 14, 14], "at_400_°C_where_the_cycles_give_no_growth": {"left_on_each_nm2": {"N*": 8.1, "C2*": 4.3, "CN*": 2.5, "C*": 0.56}}}, "optB88-vdW": {"outcomes": {"50 to 150 °C": "no growth of Mo, with solid MoC favoured", "175 to 475 °C": "no growth of Mo, with solid C favoured", "500 to 550 °C": "self-limited growth, with solid C favoured", "575 to 650 °C": "self-limited growth, with solid MoC favoured"}, "°C": [100, 150, 200, 250, 300, 350, 400], "Mo in a cycle": [0, 0, 0, 0, 0.022, 0.063, 0.1], "Mo from the precursor alone, with no sink for its carbon": [0, 0, 0, 0, 0, 0, 0], "Mo from the precursor alone, if its residues can form solids, and its carbon graphite, with no barrier": [2.7, 3.7, 780, 15000, 120000, 130000, 130000], "C left in broken ligands by its first dose": [14, 14, 14, 14, 14, 14, 14], "at_400_°C_where_the_cycles_give_no_growth": {"left_on_each_nm2": {"N*": 7.9, "C2*": 5.9, "C*": 1.6}, "most_limiting_step": "NH3* + N* → NH2* + NH*, in the dose and purge of NH3. Its barrier on the bare face is 0.60 eV. Made ten times faster both ways, it raises the growth a few cycles later from 0.1 to 0.41, the most of 22 tried that pile up no residue. Over the last 20 of 200 more cycles the mean growth is 0.41 with that haste, and 0.1 without."}}, "RPBE": {"outcomes": {"50 to 75 °C": "no growth of Mo, with solid Mo2C favoured", "100 to 450 °C": "no growth of Mo, with solid C favoured", "475 to 650 °C": "self-limited growth, with solid Mo2C favoured"}, "°C": [100, 150, 200, 250, 300, 350, 400], "Mo in a cycle": [0, 0, 0, 0, 0, 0.024, 0.084], "Mo from the precursor alone, with no sink for its carbon": [0, 0, 0, 0, 0, 0, 0], "Mo from the precursor alone, if its residues can form solids, and its carbon graphite, with no barrier": [4.9, 120, 2100, 20000, 110000, 130000, 130000], "C left in broken ligands by its first dose": [12, 12, 12, 12, 12, 12, 12], "at_400_°C_where_the_cycles_give_no_growth": {"left_on_each_nm2": {"N*": 7.2, "C2*": 5.3, "C*": 0.99}, "most_limiting_step": "C2H2* → C2H2(g), in the dose and purge of H2. Its barrier on the bare face is 3.41 eV. Made ten times faster both ways, it raises the growth a few cycles later from 0.084 to 0.18, the most of 24 tried that pile up no residue. Over the last 20 of 200 more cycles the mean growth is 0.18 with that haste, and 0.084 without."}}, "rev-vdW-DF2, if every adsorbate crowds every other": {"50 to 250 °C": "no growth of Mo, with solid MoC favoured", "275 to 500 °C": "no growth of Mo, with solid C favoured", "525 to 650 °C": "no growth of Mo, with solid MoC favoured"}}, "one_simulated_cycle": {"about": "Cycle 6 of rev-vdW-DF2's simulation at 625 °C, on each nm². Only the largest amounts are given.", "doses": [{"dose": "Mo(CH2CHCHCH2)3", "gases_given_off_less_taken_up": {"H2(g)": 1.2, "Mo(CH2CHCHCH2)3(g)": -0.15, "CH2CHCHCH2(g)": 0.072, "N2(g)": 0.049}, "left_after_its_purge": {"N*": 6.5, "C2*": 6.3, "C*": 1.6}}, {"dose": "NH3", "gases_given_off_less_taken_up": {"H2(g)": 460, "NH3(g)": -310, "N2(g)": 150, "HCN(g)": 1.4}, "left_after_its_purge": {"N*": 6.9, "C2*": 5.2, "C*": 2.4}}, {"dose": "H2", "gases_given_off_less_taken_up": {"N2(g)": 0.17, "H2(g)": -0.066, "C2H2(g)": 0.029, "HCN(g)": 0.028, "C2H4(g)": 0.0087}, "left_after_its_purge": {"N*": 6.6, "C2*": 5.2, "C*": 2.4}}]}, "simulated_window_up_to_400_°C": {"rev-vdW-DF2": "none", "r²SCAN+rVV10": "none", "optB88-vdW": "none", "RPBE": "none", "agreement": "No functional has one.", "rev-vdW-DF2, if every adsorbate crowds every other": "none"}}